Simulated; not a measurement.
{"formula": "MgMoO4", "space_group": "P2/c", "property": "the electronic and static permittivities, Born charges and optical vibrations at Γ", "method": {"name": "the dielectric response, starting from the crystal as relaxed in PBE+D3", "program": "our DFT code", "run_in": "PBE+D3", "as_run": ["Our DFT code calculated the response to a field and the vibrations at Γ by perturbation theory in PBE+D3, for the relaxed crystal."], "by_quantity": ["birefringence: PBE+D3, of the electrons alone, at long wavelengths; in size", "refractive index: PBE+D3, of the electrons alone, at long wavelengths"], "in_general": "Perturbation theory gives the electronic permittivity and, except in most magnets, the Born charges. Where it can't take the ground state's functional, another stands in. Harmonic vibrations give the ions' part. Against measurements, r²SCAN's electronic permittivity was typically 5% off (HSE06's 2%), at worst 31% high or 66% low, and the top frequency 3%. Across 120 crystals, r²SCAN's static permittivity was typically 4% off below 20, and 21% above. Our DFT code gives the electrons' response and force constants. A repeat uses VASP. Our own scripts take slopes where runs give only forces or Berry phases, impose symmetry and sum rules, find the modes, and apply Gonze and Lee's formulas.", "caveats": ["This is the dense wolframite form. The usual form is in C2/m, and is calculated apart."]}, "notes": ["Our DFT code calculated the response to a field and the vibrations at Γ by perturbation theory in PBE+D3, for the relaxed crystal."], "values": {"electronic_permittivity": 4.81, "static_permittivity": 15.3, "refractive_index": 2.193, "birefringence": 0.281, "lowest_optical_vibration_at_Γ_in_cm⁻¹": 106, "highest_vibration_at_Γ_without_the_longitudinal_shift_in_cm⁻¹": 880, "highest_vibration_at_Γ_with_the_longitudinal_shift_in_cm⁻¹": 896}, "structure": {"cell": {"a": 4.701, "b": 5.72, "c": 4.9, "beta": 90.01}, "sites": [["Mg", "2e", 0, 0.1778, 0.25], ["Mo", "2f", 0.5, 0.6888, 0.25], ["O", "4g", 0.2436, 0.1214, 0.5978], ["O", "4g", 0.2829, 0.3937, 0.0594]], "relaxed_in": "PBE+D3", "starting_structure": "a calculated one from the Materials Cloud three-dimensional crystals database, as copied in the data set Massive Atomic Diversity"}, "notes_on_the_results": {"notes": ["Electronic permittivity ε∞, with the ions held: 4.59 along b, and from 4.30 to 5.55 in the plane of a and c, with a mean of 4.81. Well below the gap and above the vibrations, the mean gives a refractive index of 2.193, and the birefringence is 0.281.", "Born charges in e, as means over directions: Mg +2.73 (principal values +2.42, +2.51 and +3.27), Mo +5.50 (principal values +4.12, +5.21 and +7.16), O1 −1.98 (principal values −3.75, −1.23 and −0.95), O2 −2.14 (principal values −3.75, −1.77 and −0.90).", "Static permittivity, with the ions free and the cell held: 11.9 along b, and from 13.1 to 20.8 in the plane of a and c, with a mean of 15.3. Of the 10.5 that the ions add to the mean, 3.01 comes from the vibration at 236 cm⁻¹ (kinetic energy 78% O and 19% Mo), 1.28 from that at 568 cm⁻¹ (82% O and 18% Mo) and 1.04 from that at 173 cm⁻¹ (75% O and 22% Mg). The polar vibrations' mean frequency, weighted by what each adds and taken over inverse squares, is 275 cm⁻¹.", "Optical vibrations at Γ, without the longitudinal shift, run from 106 to 880 cm⁻¹, and number 33. The lowest one's kinetic energy is 78% Mo and 16% O, and the highest one's 92% O. With the field that a long polar wave brings, the highest frequency in any direction is 896 cm⁻¹, and that vibration's kinetic energy is 79% O and 19% Mo."]}, "run_times": {"this_calculation": ["Our DFT code, PBE+D3 DFPT Γ-point phonons, permittivity and Born charges with their ground state (12 atoms, 108 k-points): 1.8 min on 16 vCPUs (AMD EPYC)."]}}